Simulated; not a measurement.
{"formula": "WAl4", "space_group": "Cm", "property": "core-level shift in X-ray photoemission", "of": {"line": "Al 2p", "reference": "aluminium, in space group 225"}, "method": {"name": "r²SCAN without spin–orbit coupling, with a core electron lifted to the Fermi level on one atom in a supercell of 45 atoms, and the valence electrons relaxed (ΔSCF). Our own script subtracts the reference crystal's result", "program": "VASP 6.6.1", "known_error": "In our tests on 43 lines of metals it missed the measured shifts by 0.3 eV on average, and Pd's and Pt's in intermetallics were about 0.6 too high."}, "notes": ["The sites of Al are numbered as the structure lists them, and a value without a site is the mean over its atoms.", "A positive shift is a higher binding energy than the reference's. The initial-state part is from the level's depth in the ground state, and the screening part is positive where the hole is screened less well than in the reference. Satellites, vibrations and surfaces are left out.", "The level's depth is from the crystal's own cell, and the screening part from two runs of the supercell with the same settings, with the hole and without. There the hole's atom is a species of its own, and the others may have softer PAW files.", "The reference was calculated at its measured structure."], "values": {"binding_energy_from_the_fermi_level_eV": 72.15, "binding_energy_shift_eV": -0.55, "initial_state_part_eV": -0.8, "screening_part_eV": 0.25, "binding_energy_from_the_fermi_level_by_site_eV": {"Al1": 72.21, "Al2": 72.2, "Al3": 72.07, "Al4": 72.24, "Al5": 72.16, "Al6": 72.11, "Al7": 72.11}, "binding_energy_shift_by_site_eV": {"Al1": -0.49, "Al2": -0.5, "Al3": -0.63, "Al4": -0.46, "Al5": -0.54, "Al6": -0.59, "Al7": -0.59}, "initial_state_part_by_site_eV": {"Al1": -0.8, "Al2": -0.8, "Al3": -0.91, "Al4": -0.65, "Al5": -0.79, "Al6": -0.9, "Al7": -0.78}, "screening_part_by_site_eV": {"Al1": 0.31, "Al2": 0.3, "Al3": 0.28, "Al4": 0.19, "Al5": 0.25, "Al6": 0.31, "Al7": 0.19}, "counted_from": "the Fermi level", "reference_counted_from": "the Fermi level"}, "structure": {"cell": {"a": 5.242, "b": 17.69, "c": 5.201, "beta": 99.76}, "sites": [["W", "2a", 0, 0, 0], ["W", "4b", 0.1609, 0.3634, 0.6635], ["Al", "2a", 0.4861, 0, 0.8404], ["Al", "2a", 0.8431, 0, 0.4791], ["Al", "4b", 0.1749, 0.1181, 0.7761], ["Al", "4b", 0.2984, 0.234, 0.4131], ["Al", "4b", 0.3167, 0.3753, 0.1874], ["Al", "4b", 0.336, 0.0769, 0.3028], ["Al", "4b", 0.4674, 0.2497, 0.9214]], "relaxed_in": "r²SCAN", "starting_structure": "a calculated one from the Materials Project"}, "ground_state": {"method": "r²SCAN", "program": "our DFT code", "energy_above_hull_meV_per_atom": 34, "magnetic_order": "none"}, "run_times": {"this_property": ["VASP, r²SCAN ground state with its core levels, 2 runs: 12 s (1 atom, 23×23×23 k-mesh) and 2.5 min (15 atoms, 400 k-points) on 16 vCPUs (AMD EPYC).", "VASP, r²SCAN ΔSCF core-level binding energy from a ground state and a core-hole run, 8 runs: from 77 s (27 atoms, 4×4×4 k-mesh) to 7.3 min (45 atoms, 36 k-points) on 16 vCPUs, summing to 44 min.", "Together these used 12 vCPU-hours.", "Its runs, timed or not, include those on its reference."]}}